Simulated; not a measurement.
{"formula": "LaGa2AlS6", "space_group": "C2/c", "property": "Bader charges", "method": {"name": "r²SCAN, with Bader's analysis of the density", "program": "our DFT code", "known_error": "In our tests on over 100 crystals, our DFT code's and VASP's mean charges of an element differed by 0.01 e in the median, and by about 0.3 e at most, in perchlorates, where our DFT code's match a calculation with all the electrons."}, "notes": ["Sites are numbered by element in the order of the structure's list, and are given only where an element's atoms differ by 0.05 e or more.", "A Bader charge is not an oxidation state: in a salt it's usually smaller, and in an alloy it also counts how the atoms share the space.", "Our own script averages the atoms' charges, and gives any maximum of the density on a bond between two like atoms of a non-metal or metalloid to those atoms.", "The remaining notes are on the crystal's structure and ground state.", "The gap in r²SCAN is typically 20 to 30% too narrow, by our tests."], "structure": {"cell": {"a": 12.976, "b": 10.969, "c": 7.282, "beta": 114.81}, "sites": [["La", "4e", 0, 0.1698, 0.25], ["Ga", "8f", 0.1912, 0.4409, 0.1844], ["Al", "4e", 0, 0.814, 0.25], ["S", "8f", 0.1116, 0.0611, 0.6597], ["S", "8f", 0.1291, 0.2556, 0.0415], ["S", "8f", 0.1447, 0.4073, 0.4532]], "relaxed_in": "r²SCAN", "starting_structure": "a calculated one from the Alexandria database"}, "values": {"mean_charges_e": {"La": 1.99, "Ga": 1.36, "Al": 2.35, "S": -1.18}, "charges_of_unlike_sites_e": {"S1": -1.28, "S2": -1.27, "S3": -0.98}, "mean_basin_volumes_Å3": {"La": 21.1, "Ga": 13.1, "Al": 5.5, "S": 30.4}}, "ground_state": {"method": "r²SCAN", "program": "our DFT code", "energy_above_hull_meV_per_atom": 93, "magnetic_order": "none"}, "run_times": {"this_property": ["Our DFT code, r²SCAN single point with Bader charges (20 atoms, 80 k-points): 14 s on 16 vCPUs (AMD EPYC)."]}}